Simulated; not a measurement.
{"film": "amorphous SnO₂", "guest": "Mg", "method": "Plane-wave PAW DFT in our DFT code, at Γ, in fixed periodic cells with one added atom of the guest. Many starts were proposed by a learned potential, and r²SCAN found every structure here, with a cutoff of 330 eV, coarse grids and a held total spin. Energies are single points at those structures, with a free spin and the program's search for lower electronic states, in r²SCAN, r²SCAN+rVV10 and PBEsol at 570 eV, and in HSE06 and DD-PBE0 at 510 eV. (The cutoffs are smooth, and the program's warnings quote their upper ends, 10% higher.) Another method may prefer another site, spin or path than r²SCAN's. DD-PBE0 is PBE0 with 1/ε∞ of exact exchange, here 0.23. A full shell with a wide gap was tested for a magnetic state only in r²SCAN. There is no spin–orbit coupling, and no thermal or zero-point term. A cell's highest filled and lowest empty Kohn–Sham levels are given where they lie at the guest, shifted for its images, which can put them outside the gap.", "cells": "The film is modelled by 6 periodic cells, with no surface, which were chosen from 8 for a low energy and a wide gap. First the learned potential PET-MAD-S 1.6 quenched them from the melt at a median rate of about 60 K/ps, with springs to keep hot anions from pairing. r²SCAN, in an earlier build of our DFT code, then aged each by keeping whichever of over 100 local disturbances lowered it, and r²SCAN+rVV10 relaxed it to zero stress. This record uses 2 of them.", "check_against_measurements": "We found no measured energy of solution or charge level to check these against. Ten ions' bonds in silica, two silicate glasses and As₂Se₃ were a mean of 3.7% from those in X-ray absorption, and mostly too long, which missed our mark of 3%. The measured ions have compensating charges nearby, which these lack, and six are in a glass of another composition.", "known_errors": "Cells scatter by a median 0.14 eV, and in 10 trials another seed's first search moved the stablest energy by a mean of 0.15 eV (each about 6% of a typical one), and at worst by 0.65 eV. In cells four times as large, 9 energies at charge +1 moved by a mean of 0.02 eV (about 1%), 16 at +2 by 0.10 eV (2%), and 10 at higher charges by 0.25 eV (5%), and at worst by 0.53 eV. About a tenth of charged sites have a potential that is centred away from the guest, and can be further off. VASP's r²SCAN, at the same structures, differed from 21 energies of solution by a mean of 0.04 eV (1.5%). A search twice as hard found a site over 0.1 eV lower for 16 of 81 charges, and ended that much higher for 3. Real films have rarer and deeper sites, and other defects, than a few small cells do, and their density may differ.", "film_alone": {"atoms_in_a_cell": {"O": 70, "Sn": 35}, "density_g_per_cm3": 6.86, "r²SCAN_permittivity_at_Γ_as_a_median_of_three_cells": {"static": 14.66, "optical": 4.26}, "gap_at_Γ_eV": {"r²SCAN": 1.22, "r²SCAN+rVV10": 1.19, "PBEsol": 0.62, "HSE06": 2.26, "DD-PBE0": 2.8}}, "definitions": "An energy of solution is that of moving one atom from its own crystal (hcp Mg, relaxed in each semilocal method on a dense mesh), or from the vacuum, to the lowest site found in a cell. Any electrons go to or from the middle of that method's gap. A real contact sets another Fermi level, and each eV higher adds the charge × 1 eV, so a negative energy needn't mean that the metal dissolves. A charge is the whole cell's, and needn't be the guest's oxidation state. Its images are corrected by Kumagai and Oba's scheme. Charges from 0 to +2 were tried. A learned potential relaxed over 100 starts in a cell, in its voids and its bonds, and at each charge r²SCAN relaxed the lowest few and some others. In cell 1 r²SCAN also started from low sites found there for Cu and Ag. The guest replaces no atom, so a slow reaction with the film could end lower. A charge has values only if r²SCAN leaves no loose electron, hole or spin in the film in at least half of the cells, though the film's own bonds may take up or give a pair of electrons. A level under 0 or over the gap lies in a band. Two of the film's atoms count as bonded up to 0.33 Å over their covalent radii's sum, unless both are Si, Ge, B or P and they share two or more N, O or C neighbours. A bond is listed as broken or made only if their distance also changes by over 0.5 Å, and a metal's contacts with metals, Si or Ge aren't listed.", "stablest_charge_at_mid-gap": {"r²SCAN": "+2", "r²SCAN+rVV10": "+2", "PBEsol": "+2", "HSE06": "+2", "DD-PBE0": "+2"}, "its_mean_energy_of_solution_eV": {"from_its_crystal": {"r²SCAN": -6.53, "r²SCAN+rVV10": -6.68, "PBEsol": -6.39}, "from_the_free_atom": {"r²SCAN": -8.24, "r²SCAN+rVV10": -8.49, "PBEsol": -8.1, "HSE06": -8.52, "DD-PBE0": -8.51}}, "methods_agree_on": {"the_sign_from_its_crystal": true, "the_sign_from_the_free_atom": true}, "by_charge": {"+2": {"mean_from_its_crystal_eV": {"r²SCAN": -6.53, "r²SCAN+rVV10": -6.68, "PBEsol": -6.39}, "mean_from_the_free_atom_eV": {"r²SCAN": -8.24, "r²SCAN+rVV10": -8.49, "PBEsol": -8.1, "HSE06": -8.52, "DD-PBE0": -8.51}, "r²SCAN_lowest_sites": {"cell 1": {"from_its_crystal_eV": -6.44, "charge_correction_in_that_eV": 0.48, "film's_bonds_changed": {"broken": {"Sn–O": 3}, "made": {"Sn–O": 2}}, "neighbours_Å": "O 1.94, O 1.98, O 2.02, O 2.03, O 2.08", "guest's_Bader_charge_e": 1.75, "cell's_moment_μB": 0, "atoms_within_3.6_Å_of_the_guest_xyz": "O -1.14 0.26 1.55; O 0.95 -1.72 0.21; O 1.09 1.49 0.84; O -1.30 -0.02 -1.56; O 1.30 0.49 -1.54; Sn -0.61 2.35 1.64; Sn 2.40 -1.29 -1.38; Sn -0.28 1.02 -2.88; O -1.99 2.45 0.13; Sn 2.61 1.82 -0.52; Sn -2.78 -0.80 1.60; O 2.50 -0.61 2.13; Sn 1.54 -2.32 2.19; O 3.54 0.02 -0.28; Sn 0.12 -3.51 -0.52"}, "cell 2": {"from_its_crystal_eV": -6.61, "charge_correction_in_that_eV": 0.5, "film's_bonds_changed": "none", "neighbours_Å": "O 1.96, O 1.98, O 1.99, O 2.24, O 2.38", "guest's_Bader_charge_e": 1.76, "cell's_moment_μB": 0, "atoms_within_3.6_Å_of_the_guest_xyz": "O 0.63 -0.92 -1.61; O -1.83 0.73 -0.13; O 1.07 0.32 1.64; O 0.37 -2.01 0.90; O -0.07 2.27 0.73; O 2.28 1.32 -0.94; O -1.62 -0.44 2.31; O -0.21 1.72 -2.30; Sn -0.32 1.26 2.70; Sn -1.51 2.64 -0.63; Sn 1.47 -2.59 -0.89; Sn 1.59 0.54 -2.66; Sn 2.11 -1.33 2.04; O 2.92 -1.41 0.19; Sn -1.46 -2.39 1.70; O -2.74 -2.02 0.17; Sn 1.99 2.85 0.37; Sn -3.49 -0.18 -0.63; O -2.54 -0.37 -2.47"}}}}, "charges_with_no_value": {"0": "In r²SCAN an electron lies in the film, away from the guest, in most or all of the cells.", "+1": "In r²SCAN an electron lies in the film, away from the guest, in most or all of the cells."}, "run_times": ["the guest's starting places, by geometry alone, 2 runs: 9 to 10 s each on 4 vCPUs (Intel Xeon).", "relaxations with a learned potential, and not DFT, 12 runs (106 atoms): 5 to 21 s each on one shared H100.", "relaxations at each charge, in r²SCAN at the searches' cutoff, in our DFT code, 2 runs (106 atoms): 1,037 to 1,207 s each on 8 vCPUs (Intel Xeon).", "relaxations at each charge, in r²SCAN at the searches' cutoff, in our DFT code (106 atoms): 75 s on 4 vCPUs (AMD EPYC 9755).", "relaxations of the film with the guest taken out, in r²SCAN at the searches' cutoff, in our DFT code, 3 runs (105 atoms): 65 to 411 s each on 4 vCPUs (AMD EPYC 9755, Intel Xeon).", "single points in r²SCAN, with the search for lower states, in our DFT code (105 atoms): 43 s on 8 vCPUs (AMD EPYC 9755).", "single points in r²SCAN, then r²SCAN+rVV10, then PBEsol, with the search for lower states, in our DFT code, 4 runs (105 to 106 atoms): 126 to 309 s each on 8 vCPUs (AMD EPYC, AMD EPYC 9755, Intel Xeon).", "single points in HSE06, then DD-PBE0, with the search for lower states, in our DFT code, 2 runs (105 atoms): 25 to 34 s each on one H200.", "single points in HSE06, then DD-PBE0, with the search for lower states, in our DFT code, 2 runs (106 atoms): 31 to 34 s each on one H100.", "the free atom in r²SCAN, in our DFT code (1 atoms): 39 s on 8 vCPUs (AMD EPYC).", "the free atom in r²SCAN+rVV10, in our DFT code (1 atoms): 51 s on 8 vCPUs (AMD EPYC).", "the free atom in PBEsol, in our DFT code (1 atoms): 7 s on 8 vCPUs (AMD EPYC).", "the free atom in HSE06, in our DFT code (1 atoms): 27 s on 8 vCPUs (AMD EPYC).", "the free atom in DD-PBE0, in our DFT code (1 atoms): 65 s on 8 vCPUs (AMD EPYC).", "the guest's own crystal, relaxed in r²SCAN, in our DFT code (2 atoms): 18 s on 8 vCPUs (AMD EPYC).", "the guest's own crystal, relaxed in r²SCAN+rVV10, in our DFT code (2 atoms): 13 s on 8 vCPUs (AMD EPYC).", "the guest's own crystal, relaxed in PBEsol, in our DFT code (2 atoms): 9 s on 8 vCPUs (AMD EPYC)."]}